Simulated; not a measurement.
{"formula": "AuAlS2", "space_group": "C2/c", "property": "Bader charges", "method": {"name": "r²SCAN, with Bader's analysis of the density", "program": "our DFT code", "known_error": "In our tests on over 100 crystals, our DFT code's and VASP's mean charges of an element differed by 0.01 e in the median, and by about 0.3 e at most, in perchlorates, where our DFT code's match a calculation with all the electrons."}, "notes": ["A Bader charge is not an oxidation state: in a salt it's usually smaller, and in an alloy it also counts how the atoms share the space.", "Our own script averages the atoms' charges, and gives any maximum of the density on a bond between two like atoms of a non-metal or metalloid to those atoms.", "The values leave out spin–orbit coupling.", "The remaining notes are on the crystal's structure and ground state.", "The gap in r²SCAN is typically 20 to 30% too narrow, by our tests.", "With spin–orbit coupling a gap in r²SCAN is usually too narrow, so it needn't be nearer the real one than the gap without."], "structure": {"cell": {"a": 14.511, "b": 3.555, "c": 6.156, "beta": 107.24}, "sites": [["Au", "4a", 0, 0, 0], ["Al", "4c", 0.25, 0.25, 0], ["S", "8f", 0.1575, 0.2267, 0.6057]], "relaxed_in": "r²SCAN", "starting_structure": "a calculated one from the Alexandria database"}, "values": {"mean_charges_e": {"Au": 0.19, "Al": 2.36, "S": -1.27}, "mean_basin_volumes_Å3": {"Au": 24.2, "Al": 4.7, "S": 23.5}}, "ground_state": {"method": "r²SCAN", "program": "our DFT code", "energy_above_hull_meV_per_atom": 37, "magnetic_order": "none"}, "notes_on_the_results": {"notes": ["The remaining notes are on the crystal's structure and ground state.", "The crystal lies 37 meV per atom above another structure of this formula, one from OQMD in space group R-3m."]}, "run_times": {"this_property": ["Our DFT code, r²SCAN single point with Bader charges (8 atoms, 288 k-points): 27 s on 4 vCPUs (Intel Xeon)."]}}